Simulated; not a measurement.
{"formula": "Ag5Au4In", "space_group": "C2/m", "property": "orbital make-up of the electronic states", "method": {"name": "r²SCAN, with Löwdin's projections of the states", "program": "our DFT code", "known_error": "In our tests on 61 crystals, our DFT code and VASP agreed within 0.05 eV on a centre and 1 point on a share nine times in ten, but another choice of orbitals often changes a share by 10 to 60% of itself, and typically moves a centre by 0.1 eV, or by 0.3 for an early metal's d and 0.7 for a metal's p."}, "notes": ["Our DFT code projects the states on free atoms' orbitals, made orthogonal by Löwdin's method, and our own script averages over energy, so counts and shares are approximate.", "A shell's centre is the mean energy of the middle 80% of its filled states, over all its element's atoms, and its marks are the means around their 10% and 90% points. Its count includes its share of the bonds, so a formally empty shell has one too.", "Energies are from the Fermi level, and states are counted down to −12 eV, or −17 for In 5s and In 5p. A shell may have gaps between its marks, so its centre is a mean and needn't be a level. Weight in a distant band can pull a mark far out, and the centre too.", "Densities of states are of both spins, and are converged to about 5%, except beside narrow peaks and in dips. Those at the Fermi level are averaged over about 0.1 eV, so beside a steep edge they take in its tail.", "These states are calculated without spin–orbit coupling, which would split Au 5d and In 5p."], "caution": "Some of these results are doubtful; see the notes after them.", "structure": {"cell": {"a": 14.989, "b": 4.163, "c": 5.862, "beta": 103.67}, "sites": [["Ag", "2a", 0, 0, 0], ["Ag", "4i", 0.202, 0, 0.0974], ["Ag", "4i", 0.3973, 0, 0.7108], ["Au", "4i", 0.1992, 0, 0.5943], ["Au", "4i", 0.4013, 0, 0.2035], ["In", "2c", 0, 0, 0.5]], "relaxed_in": "r²SCAN", "starting_structure": "a calculated one from the Alexandria database"}, "values": {"filled_shells": {"Ag 4d": {"electrons_per_atom": 9.9, "centre_eV": -4.77, "lower_mark_eV": -6.2, "upper_mark_eV": -3.2}, "Au 5d": {"electrons_per_atom": 9.8, "centre_eV": -4.48, "lower_mark_eV": -6.2, "upper_mark_eV": -2.9}, "In 5s": {"electrons_per_atom": 1.4, "centre_eV": -6.11, "lower_mark_eV": -8.9, "upper_mark_eV": -1.1}, "In 5p": {"electrons_per_atom": 2.5, "centre_eV": -3.89, "lower_mark_eV": -7.0, "upper_mark_eV": -0.5}}, "states_at_the_fermi_level_per_eV_per_atom": 0.25, "mean_states_per_eV_per_atom_in_ranges_from_the_fermi_level": {"−1.5 to 0 eV": 0.27, "−0.3 to 0 eV": 0.28, "0 to 0.3 eV": 0.26, "0 to 1.5 eV": 0.26}, "shares_at_the_fermi_level_percent": {"In 5p": 18, "Au 5d": 12, "Ag 4d": 8, "In 5s": 5, "the rest": 57}, "states_at_the_fermi_level_per_eV_per_atom_of_its_element": {"Ag 4d": 0.042, "Au 5d": 0.073, "In 5s": 0.12, "In 5p": 0.46}}, "ground_state": {"method": "r²SCAN", "program": "our DFT code", "energy_above_hull_meV_per_atom": 13, "magnetic_order": "none"}, "notes_on_the_results": {"notes": ["Within 1.5 eV of the Fermi level the density of states, per eV and atom and averaged over about 0.1 eV, is highest (0.29) at −0.30 eV. Within 1.5 eV of the Fermi level it is lowest (0.24) at −1.25 eV.", "The rest of the states lies in shells that aren't named, such as most elements' outer s, or in no orbital, as between the atoms. At the Fermi level it is so large that the named shells are a poor description. Most metals' empty p shells aren't projected on, so their neighbours' counts and shares take in part of that weight."]}, "run_times": {"this_property": ["Our DFT code, r²SCAN single point with density of states (10 atoms, 486 k-points, 3,072-point k-mesh for the density of states): 72 s on 16 vCPUs (AMD EPYC)."]}}